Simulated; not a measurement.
{"fragment": "H", "formula": "H", "covered_by": "Si*, 25 in the cell, or 18.4 a nm²", "face": "C54-TiSi₂(111)", "about": "Part of a network of reactions for the thermal atomic layer deposition of TiSi2 on itself. The slab was cut from the crystal at rev-vdW-DF2's lattice (a = 4.805, b = 8.267, c = 8.541 Å), and is 6.9 Å thick, with its lowest 42% of atoms held and Si outermost. In rev-vdW-DF2 it had the lowest surface energy of 26 endings of 9 low-index faces that aren't polar, each in its smallest cell, at chemical potentials midway between those of the film's equilibria with its two neighbouring solids. In rev-vdW-DF2's tests of this slab with Cl, CO and an adatom, a finer k-mesh than the energies' moved an energy of adsorption by up to 0.01 eV (1.1%), a wider cell (where the site was the same) by 0.006 eV (0.5%), and more held layers by 0.04 eV (3.5%), where the percentages are of those energies' mean size. The film is taken to be this form of the crystal, though it may grow in another, or be amorphous.", "method": "Plane-wave PAW DFT in our DFT code. rev-vdW-DF2 made the structures and vibrations, from starts that learned potentials proposed, and r²SCAN+rVV10, optB88-vdW and RPBE are single points on those structures. optB88-vdW is close kin to rev-vdW-DF2, so their agreement shows little. RPBE has no dispersion, so it binds large fragments too weakly, to the slab and to each other. A star marks what is adsorbed. Energies are electronic, with no zero-point energy unless they say so. PET-MAD ran with D3 dispersion. The slab is Ti24Si48, with its lowest 30 atoms held, in a cell of 1.36 nm² by 25 Å, with a dipole correction. Its k-mesh is 2×2 shifted for structures and 3×3 for energies, which are extrapolated from a Gaussian smearing of 0.2 eV. Each energy had a search for lower electronic states. rev-vdW-DF2's also tested for a magnet, and the other methods have spin only where it found one. In a bond or a structure the slab's atoms are marked (s) and the layer's (l), and z is from the slab's highest atom under the layer alone. Atoms count as bonded within 1.22 times the sum of their covalent radii plus 0.1 Å, and hollows of different stacking aren't told apart. Wavenumbers are with the slab held still, so by the reduced mass the stretch of a bond to one of its atoms is too low, by up to about half where that atom is much the lighter. The layer is held still too, so the stretch of a heavy atom's bond to one of its light atoms can be several times too low. The layer serves as the surface. Its atoms stay near their places in the lowest arrangement found in which all touch the slab, and none of the slab's moves by over about 1.8 Å. Each energy is taken against that layer alone. Whatever the equation names is added to the whole layer. Whether such a layer would form, or last at a process's temperature, isn't tested here.", "the_layer_alone_in_rev-vdW-DF2": {"copies_by_their_bonds": {"Si to 1 Si": 7, "Si to 2 Si and 1 Ti": 4, "no bond to the slab": 4, "Si to 4 Si and 2 Ti": 3, "Si to 1 Si and 1 Ti": 2, "Si to 3 Si and 1 Ti": 2, "Si to 2 Si and 2 Ti": 2, "Si to 3 Si and 2 Ti": 1}, "contacts_of_bonding_length_between_copies": {"Si–Si": 42}, "it_rebuilds_the_face": "It moves atoms of the slab by up to about 1.3 Å."}, "known_errors": ["Against 9 binding energies of H, O and small molecules on Ru, Rh and Ir, derived from measurements, the mean absolute error was 0.33 eV (29% of the mean size) in rev-vdW-DF2, 0.49 (43%) in r²SCAN+rVV10, 0.33 (29%) in optB88-vdW and 0.29 (25%) in RPBE. In rev-vdW-DF2, all of them were too strong. RPBE's error is mostly that of NH₃ and two alkanes, which it binds too weakly or not at all. In rev-vdW-DF2, 7 differences between them of over 0.2 eV (0.61 on average) were 25% off, and 100% had the right sign. So rev-vdW-DF2 missed our pass mark (0.2 eV and 25%, with differences under 50% off and 85% right in sign). Trends between faces are barely tested. No measured case had a halogen, a precursor or a large ligand, or was on Mo or a compound.", "That check is of clean faces. Among spectators only two values were checked, water's binding among O on Ru and CO's barrier to burning among O on Rh (with 0.44 of a layer, against the measured 0.5), and the mean absolute error was 0.18 eV (20% of the mean size) in rev-vdW-DF2, 0.33 (37%) in r²SCAN+rVV10, 0.18 (21%) in optB88-vdW and 0.27 (30%) in RPBE. These are too few for a pass.", "A lower arrangement may exist. A fragment that is no step's reactant has seldom had such a start.", "Of 161 random states and tops on covered faces, a search twice as long from another seed found one lower by over 0.1 eV for 29 (18%), by 1.12 eV at most, and only a higher one for 25. It found one for 1 of the 2 that had none.", "In 14 random cases with no spin in the narrower cells, VASP's r²SCAN+rVV10 gave the saddles' heights over their two ends within 0.008 eV of this program's on average (1.0% of their mean size), and 0.04 eV at worst."], "search": "The learned potential PET-MAD relaxed 32 starts. Another learned potential relaxed the lowest again, with more starts. DFT relaxed 5 of the proposed structures.", "reaction": "0.5 H2(g) → H*", "its_energy_eV": {"covered": {"r²SCAN+rVV10": -0.94, "optB88-vdW": -1.19, "RPBE": -0.74, "signs": "agree"}, "clean": {"rev-vdW-DF2": -0.26, "r²SCAN+rVV10": -0.31, "optB88-vdW": -0.25, "RPBE": -0.13}}, "rise_from_the_clean_face_eV": {"r²SCAN+rVV10": -0.63, "optB88-vdW": -0.94, "RPBE": -0.61, "signs": "agree"}, "in_rev-vdW-DF2": {"bonded": "H to 1 Si", "bonded_on_the_clean_face": "H to 1 Si and 1 Ti", "bonds_to_the_slab_Å": {"H1–Si(l)": [1.5]}, "bader_charge_e": -0.62, "work_function_eV": {"the_layer_alone": 4.62, "with_it": 4.8}, "wavenumbers_cm-1": "478 548 2035", "structure_Å": "H1 0.00 0.00 3.32; Si(l) 0.81 -0.70 2.26"}, "doubts": ["Some of these results are doubtful; see the notes after them."], "notes_on_the_results": {"doubts": ["H* moves distant atoms of the slab or the layer by up to 1.23 Å, so its energy may include a change of the face itself.", "In rev-vdW-DF2 2 of 5 starts of H* didn't stay as they were. The lowest of those moved an atom of the surface by 1.8 Å, 0.43 eV below the given state, which may be short-lived.", "The layer itself may not last. In rev-vdW-DF2 a structure of it in which a copy rose out of contact with the slab lay 0.59 eV lower, and was set aside."]}, "run_times": ["a search for a fragment's layers with the learned potential PET-MAD (102 atoms): 2,171 s on 16 vCPUs (AMD EPYC).", "anneals by molecular dynamics, and relaxations with a learned potential, and not DFT (97 atoms): 105 s on one shared H100.", "relaxations with a learned potential, and not DFT, 2 runs (97 to 98 atoms): 3 to 11 s each on one shared H100.", "rev-vdW-DF2 relaxation of a slab in our DFT code, 10 runs (97 to 98 atoms): 84 to 331 s each on 16 vCPUs (AMD EPYC, Intel Xeon).", "rev-vdW-DF2 single point on a slab in our DFT code, with a search for lower electronic states, 4 runs (97 to 98 atoms): 18 to 336 s each on 16 vCPUs (AMD EPYC, Intel Xeon).", "a search for a fragment's poses with the learned potential PET-MAD (98 atoms): 133 s on 16 vCPUs (AMD EPYC).", "r²SCAN+rVV10 single point on a slab in our DFT code, with a search for lower electronic states, 2 runs (97 to 98 atoms): 240 to 391 s each on 16 vCPUs (Intel Xeon).", "optB88-vdW single point on a slab in our DFT code, with a search for lower electronic states, 2 runs (97 to 98 atoms): 48 to 52 s each on 16 vCPUs (AMD EPYC, Intel Xeon).", "RPBE single point on a slab in our DFT code, with a search for lower electronic states, 2 runs (97 to 98 atoms): 41 to 63 s each on 16 vCPUs (AMD EPYC, Intel Xeon).", "rev-vdW-DF2 force constants of an adsorbate by finite differences in our DFT code (98 atoms): 116 s on 16 vCPUs (Intel Xeon)."]}